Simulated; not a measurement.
{"formula": "MgNiPt4Ga2", "space_group": "P4/mmm", "property": "plasma frequency and Fermi velocity", "method": {"name": "r²SCAN", "program": "The DFT code and BoltzTraP2 26.3.1", "known_error": "In our tests on 28 metals, its plasma frequencies missed the measured ones by 13% in the median and were mostly too high, most of all in the magnets Fe and FeSn, at 1.7 and 2.6 times the measured."}, "notes": ["BoltzTraP2 interpolated the bands from 1458 irreducible k-points. The sums over the Fermi surface are at 300 K, without spin–orbit coupling. The plasma frequency is Drude's, unscreened. All electrons are taken to have one mean free path λ, which isn't calculated. Correlations that make electrons heavier are left out.", "These are the figures of the magnetic order that is given, and can change much with that order."], "caution": "The crystal's structure or ground state is in some doubt; see the notes after the results.", "structure": {"cell": {"a": 4.015, "c": 7.065}, "sites": [["Mg", "1a", 0, 0, 0], ["Ni", "1d", 0.5, 0.5, 0.5], ["Pt", "4i", 0, 0.5, 0.2562], ["Ga", "1b", 0, 0, 0.5], ["Ga", "1c", 0.5, 0.5, 0]], "relaxed_in": "r²SCAN", "starting_structure": "a calculated one from the Open Quantum Materials Database"}, "values": {"plasma_frequency_eV": 3.1, "rms_fermi_velocity_1e5_m_per_s": 5.02, "resistivity_times_mean_free_path_1e-16_ohm_m2": 30.1, "lowest_plasma_frequency_eV": 2.66, "highest_plasma_frequency_eV": 3.84, "resistivity_times_mean_free_path_along_best_axis_1e-16_ohm_m2": 22.4, "resistivity_times_mean_free_path_along_worst_axis_1e-16_ohm_m2": 36.5}, "ground_state": {"method": "r²SCAN", "program": "dft", "energy_above_hull_meV_per_atom": 17, "magnetic_order": "antiferromagnetic", "kind_of_order_is_decided_in_this_method": false}, "notes_on_the_results": {"notes": ["The plasma frequency is 2.66 eV in the ab plane and 3.84 along c, with a root mean square of 3.10. On their own k-mesh, these sums have 0.21 states per eV and atom at the Fermi level.", "The resistivity times λ is 36.5 × 10⁻¹⁶ Ω m² in the ab plane and 22.4 along c, with a harmonic mean of 30.1.", "The remaining notes are on the crystal's structure and ground state.", "The magnetic order is undecided, since the lowest states are too close to rank with confidence. Only some starts reach its moments, and DFT often gives such a metal moments that the real one lacks, so this one's may not be real."]}, "run_times": {"this_property": ["r²SCAN single point with band energies, 13 runs (16 atoms, 360 k-points, spin-polarised): from 23 s (bands at 45 k-points) to 83 s (bands at 320 k-points) on 16 vCPUs (AMD EPYC), summing to 12 min.", "BoltzTraP2, band interpolation and Boltzmann transport, 5 runs (16 atoms): from 7 s (16 bands, 225 irreducible k-points) to 24 s (18 bands, 1,458 irreducible k-points) on 4 vCPUs (AMD EPYC), summing to 57 s.", "Together these used 3.3 vCPU-hours."]}}